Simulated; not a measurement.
{"formula": "Li2PuGeSe4", "space_group": "P2/m", "property": "magnetic ground state among collinear orders", "method": {"name": "r²SCAN", "program": "dft", "known_error": "On compounds of Ce, Yb and the actinides in our tests, it told rightly whether a magnet has a net moment or is an antiferromagnet in 29 of 41, and gave moments to 30 of 43 that have no magnetic order."}, "notes": ["The moments are spins alone, and a site's is that within a sphere whose radius is about 0.4 of its atom's shortest bond.", "A label such as Se2 counts that element's sites, in the structure's order.", "The values with spin–orbit coupling rest on a further run, with no atom moved and the spins started along c. All the others leave it out. A small change in an actinide's spin doesn't show that the coupling matters little.", "A partly filled 5f shell has several states in r²SCAN, and a calculation can end in one that is up to 0.1 eV per atom above the lowest, with another gap and another ranking of the magnetic orders.", "The moments on plutonium are the spins alone, without the orbital moment, which opposes the spin and is usually as large or larger. The real moments on plutonium, and their order, may be quite different, or they may vanish. With five 5f electrons plutonium's real moment is about 1 μB at most, and with six it is zero, so a larger spin here doesn't mean a larger real moment.", "The fillings of the 5f orbitals in these states weren't compared, so some of the difference between them may not be a coupling of the spins.", "r²SCAN puts the filled 5f levels of plutonium too high and the empty ones too low, so the real gap may be much wider than r²SCAN's."], "caution": "Some of these results are doubtful; see the notes after them.", "values": {"magnetic_order": "antiferromagnetic", "kind_of_order_is_decided_in_this_method": true, "net_moment_μB_per_formula_unit": 0.0, "site_moments_μB": {"Pu": [4.33, -4.33], "Se2": [0.1, -0.1]}, "with_spin_orbit": {"sizes_of_spin_moments_μB": {"Pu": 4.08}}, "without_it_on_the_same_k_points": {"sizes_of_spin_moments_μB": {"Pu": 4.33}}}, "structure": {"cell": {"a": 6.767, "b": 4.056, "c": 7.016, "beta": 109.88}, "sites": [["Li", "1a", 0, 0, 0], ["Li", "1f", 0, 0.5, 0.5], ["Pu", "1e", 0.5, 0.5, 0], ["Ge", "1g", 0.5, 0, 0.5], ["Se", "2m", 0.2494, 0, 0.7452], ["Se", "2n", 0.2562, 0.5, 0.2512]], "relaxed_in": "r²SCAN", "starting_structure": "a calculated one from the Alexandria database"}, "ground_state": {"method": "r²SCAN", "program": "dft", "energy_above_hull_meV_per_atom": 91}, "notes_on_the_results": {"notes": ["By their coarse meshes of k-points, the list's energies can be several meV off.", "Spins are opposed in all of the Pu–Pu pairs at 4.06 Å.", "This is the lowest state found from ten collinear starts. The list's distances and energies, per Pu, are from rougher runs with fewer k-points, on the structure relaxed from parallel spins. With the two compared states relaxed and with the full k-points, this state lies 27 meV per Pu below parallel spins. The list leaves out further states, from −18.8 up.", "The ground state's band edges weren't searched for again with spin–orbit coupling, so its gap with that may be too wide."]}}